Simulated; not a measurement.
{"property": "core-level binding energies and their shifts (XPS)", "surface": "bare W(110)", "species": "AlCl3 (aluminium trichloride), after a reaction on the surface. It is split into AlCl (bonded to the surface's W) and 2 × Cl (bonded to the surface's W). Within the adsorbate 2 Al–Cl bonds opened.", "structure_from": "r²SCAN+rVV10 in our DFT code relaxed it, after a search with a learned potential. That search was for the whole adsorbate and met this product on the way, so other products may lie lower, and the barrier to it wasn't calculated. In that functional it lies at -3.79 eV from the clean slab and the free adsorbate.", "series": ["Core levels of the products of the adsorption of the methylaluminium chlorides on bare W(110), changing the number of Cl", "Core levels of the products of the adsorption of compounds of Al on bare W(110), changing the ligands", "Core levels of the products of the adsorption of the compounds MCl3 on bare W(110), changing the central atom M", "Core levels of the products of the adsorption of AlCl3 on the close-packed faces of bare metals, changing the metal", "Core levels of the products of the adsorption of AlCl3 on the metals, nitrides and oxides that meet in selective deposition, changing the surface"], "slab": "The slab was cut from the bulk crystal, with 4 atomic layers. The lowest 2 are held at the bulk's places. Here its cell has 64 W, Al and 3 Cl in all, on 1.13 nm², which makes 0.88 of the added species per nm².", "definition": "A binding energy is the energy that takes one electron out of that atom's core shell, with the other electrons relaxed and the nuclei held, as in the main line of an X-ray photoelectron spectrum (XPS). It counts from the Fermi level. For a shift from a gas, the clean face's work function is added. A shift is this line less the other, so that a positive one is a higher binding energy. Its initial-state part is the change in the depth of the shell's Kohn–Sham level without a hole, and its final-state part is the rest, which is negative where the hole is better screened. Satellites, multiplets and vibrations are left out.", "method": "Plane-wave PAW DFT in VASP 6.6.1, in r²SCAN, RPBE and PBEsol, all on that one structure, with a cutoff of 450 eV, real-space projectors, Gaussian smearing of 0.15 eV, a Γ-centred 3×3 mesh, and the Coulomb kernel cut off across the vacuum. The PAW files are W_sv_GW, Al_GW and Cl_GW. Each energy is the difference of two self-consistent total energies, with and without the hole (ΔSCF). The hole is spherical and has no spin, and the rest of the core is frozen. The runs have no spin. The electron goes to the Fermi level. Our own classical correction, for a charge and its mirror image with the calculated dipole, takes out the repulsion of the hole's periodic images. Charges are Bader's, from critic2, and count the hole's own. They're only a rough guide to a shift, since a hole makes its atom's basin swell, and the border between two atoms of one element moves easily. So a species' gain of Bader electrons overstates what the hole draws from the slab, most of all where its atom is bonded to the surface. A bond here is a distance within about 0.4 Å of the sum of two covalent radii.", "scale": "The calculation gives only differences, so each functional is made to match one measured line of each element, which no shift depends on: Al 2p3/2 at 72.7 eV from the Fermi level in aluminium (as given by Preobrajenski et al., 2021); Cl 2p3/2 at 207.39 eV in HCl gas (as given by Beach, 1985); W 4f7/2 at 31.4 eV from the Fermi level in tungsten (as given by the X-Ray Data Booklet).", "known_errors": "Our lab check was on faces of metals, clean and with atoms or small molecules. r²SCAN missed 19 measured shifts of the substrate's own top atoms by 0.07 eV on average, or 20% of their mean size (RPBE by 0.06 eV and PBEsol by 0.06 eV), and by 0.1 at most, and had the right sign in 15 of the 15 of 0.2 eV or more. It missed 34 binding energies by 0.20 eV on average, or 0.05% (RPBE by 0.26 eV and PBEsol by 0.27 eV), and by 0.7 at most. In a change of those from one species or surface to another it missed by 0.29 eV, or 23% of the changes' mean size. That met our own marks. It had no case like this one, with such a species on this sort of substrate, so these values' errors may be larger. The scale of Al is set in a metallic crystal, and carries over to other materials less well. On such scales r²SCAN's binding energies of gases were off from measurements by -0.1 to +0.1 eV for Sn, -1.2 to -0.3 eV for Ti, -1.1 to -0.3 eV for Cr, +0.3 to +0.4 eV for Fe and +0.2 to +0.9 eV for Co (at most 0.3%), and no other element was tested. A distance between such a line and another element's has that error too, and shifts between like compounds should be surer. On the molecules by which we chose the PAW files, r²SCAN's shifts differed on average from those of all-electron PySCF, whose whole core relaxes, by 0.15 eV for Al (6%; 6 molecules; 0.09 eV in the final-state part alone), 0.09 eV for Cl (3%; 7 molecules; 0.03 eV in the final-state part alone) and 0.07 eV for W (1%; 4 molecules; 0.03 eV in the final-state part alone). In tests on Al, Cu or Ru, a line moved by 0.02 eV on average and 0.07 at most with the holes twice as far apart, at the same coverage (6 holes, in PBEsol); by 0.01 eV on average and 0.02 at most with a finer k-mesh (6 holes, in PBEsol); by 0.04 eV on average and 0.14 at most with a cutoff of 600 eV and exact projectors (6 holes, in r²SCAN). At the top of a tall species the holes' distance moved one by 0.11 eV. No thicker slab of a metal was tested. No shift of a surface species from a free molecule was checked against measurements, and such a one also has the error of the face's vacuum level. The lines are for this coverage, and include the field of the species in the other cells. In three PBEsol tests outside metals, a quarter of the coverage moved a line by 0.14 to 0.37 eV, or 14 to 27% of the species' change to the vacuum level. A line also depends on its structure: bonds 0.02 Å shorter moved one molecule's Hf 4f by 0.22 eV.", "substrate": {"about": "Its own lines are of a hole in a supercell of 64 atoms of the bulk crystal, at the slab's calculated lattice. The scales' crystals have lattices of their own, so even a pure metal's line can differ a little from the one that sets its scale.", "binding_energy_eV": {"W 4f7/2": {"r²SCAN": 31.39, "RPBE": 31.39, "PBEsol": 31.39}}, "clean_face's_work_function_eV": {"r²SCAN": 4.92, "RPBE": 4.68, "PBEsol": 4.92}, "work_function_with_the_species_in_r²SCAN_eV": 5.11}, "lines": [{"line": "Al 2p3/2", "atom": "Al1", "which_is": "Al in AlCl, bonded to Cl, and to 4 W of the surface", "atoms_like_it_with_itself": 1, "bond_lengths_ang": {"Cl": [2.1], "surface W": [2.57, 2.64, 2.89, 2.99]}, "height_over_the_clean_face's_outermost_heavy_atom_ang": 2.0, "binding_energy_eV": {"r²SCAN": 72.45, "RPBE": 72.52, "PBEsol": 72.56}, "shifts": [{"from": "free AlCl3's Al bonded to 3 Cl", "eV": {"r²SCAN": -5.27, "RPBE": -5.19, "PBEsol": -4.93}, "initial-state_part_in_r²SCAN_eV": -1.72, "final-state_part_in_r²SCAN_eV": -3.55}], "in_r²SCAN": {"bader_charge_without_and_with_the_hole_e": [1.52, 0.36], "species'_gain_of_bader_electrons_with_the_hole": 2.02, "correction_for_the_hole's_images_already_included_eV": 0.0}}, {"line": "Cl 2p3/2", "atom": "Cl2", "which_is": "Cl, bonded to 3 W of the surface", "atoms_like_it_with_itself": 2, "bond_lengths_ang": {"surface W": [2.48, 2.52, 2.58]}, "height_over_the_clean_face's_outermost_heavy_atom_ang": 1.9, "binding_energy_eV": {"r²SCAN": 199.61, "RPBE": 199.66, "PBEsol": 199.7}, "shifts": [{"from": "free AlCl3's Cl bonded to Al", "eV": {"r²SCAN": -1.91, "RPBE": -1.99, "PBEsol": -1.83}, "initial-state_part_in_r²SCAN_eV": 1.54, "final-state_part_in_r²SCAN_eV": -3.45}], "in_r²SCAN": {"bader_charge_without_and_with_the_hole_e": [-0.62, -0.12], "species'_gain_of_bader_electrons_with_the_hole": 0.53, "range_of_the_like_atoms'_initial-state_shifts_from_this_one_eV": [0.0, 0.07], "correction_for_the_hole's_images_already_included_eV": 0.0}}, {"line": "Cl 2p3/2", "atom": "Cl3", "which_is": "Cl in AlCl, bonded to Al", "atoms_like_it_with_itself": 1, "bond_lengths_ang": {"Al": [2.1]}, "height_over_the_clean_face's_outermost_heavy_atom_ang": 4.1, "doubt": "The hole draws much of an electron from the slab, although it lies over 4 Å above the surface. That state may be weak in a spectrum, whose main line would then lie higher.", "binding_energy_eV": {"r²SCAN": 198.7, "RPBE": 198.77, "PBEsol": 198.75}, "shifts": [{"from": "free AlCl3's Cl bonded to Al", "eV": {"r²SCAN": -2.81, "RPBE": -2.89, "PBEsol": -2.78}, "initial-state_part_in_r²SCAN_eV": -0.64, "final-state_part_in_r²SCAN_eV": -2.17}], "in_r²SCAN": {"bader_charge_without_and_with_the_hole_e": [-0.82, -0.07], "species'_gain_of_bader_electrons_with_the_hole": 0.91, "correction_for_the_hole's_images_already_included_eV": -0.14}}, {"line": "W 4f7/2", "atom": "W4", "which_is": "surface W bonded to 10 W, and to Cl and Al of the species", "atoms_like_it_with_itself": 2, "bond_lengths_ang": {"W": "2.70 to 3.27", "species Cl": [2.58], "species Al": [2.64]}, "height_over_the_clean_face's_outermost_heavy_atom_ang": 0.1, "binding_energy_eV": {"r²SCAN": 31.14, "RPBE": 31.15, "PBEsol": 31.17}, "shifts": [{"from": "the substrate's own line", "eV": {"r²SCAN": -0.25, "RPBE": -0.24, "PBEsol": -0.23}, "initial-state_part_in_r²SCAN_eV": -0.13, "final-state_part_in_r²SCAN_eV": -0.12}], "in_r²SCAN": {"bader_charge_without_and_with_the_hole_e": [-0.21, -0.79], "range_of_the_like_atoms'_initial-state_shifts_from_this_one_eV": [0.0, 0.18], "correction_for_the_hole's_images_already_included_eV": 0.0}}, {"line": "W 4f7/2", "atom": "W5", "which_is": "surface W bonded to 10 W, and to Al of the species", "atoms_like_it_with_itself": 2, "bond_lengths_ang": {"W": "2.65 to 3.27", "species Al": [2.57]}, "height_over_the_clean_face's_outermost_heavy_atom_ang": 0.0, "binding_energy_eV": {"r²SCAN": 30.93, "RPBE": 30.97, "PBEsol": 30.97}, "shifts": [{"from": "the substrate's own line", "eV": {"r²SCAN": -0.46, "RPBE": -0.42, "PBEsol": -0.42}, "initial-state_part_in_r²SCAN_eV": -0.37, "final-state_part_in_r²SCAN_eV": -0.09}], "in_r²SCAN": {"bader_charge_without_and_with_the_hole_e": [-0.43, -1.06], "range_of_the_like_atoms'_initial-state_shifts_from_this_one_eV": [0.0, 0.3], "correction_for_the_hole's_images_already_included_eV": 0.0}}, {"line": "W 4f7/2", "atom": "W6", "which_is": "surface W bonded to 10 W, and to Cl of the species", "atoms_like_it_with_itself": 4, "bond_lengths_ang": {"W": "2.65 to 3.16", "species Cl": [2.52]}, "height_over_the_clean_face's_outermost_heavy_atom_ang": 0.0, "binding_energy_eV": {"r²SCAN": 31.24, "RPBE": 31.25, "PBEsol": 31.26}, "shifts": [{"from": "the substrate's own line", "eV": {"r²SCAN": -0.15, "RPBE": -0.14, "PBEsol": -0.13}, "initial-state_part_in_r²SCAN_eV": 0.01, "final-state_part_in_r²SCAN_eV": -0.16}], "in_r²SCAN": {"bader_charge_without_and_with_the_hole_e": [0.14, -0.43], "range_of_the_like_atoms'_initial-state_shifts_from_this_one_eV": [-0.06, 0.04], "correction_for_the_hole's_images_already_included_eV": 0.0}}], "agreement_of_the_functionals": {"shifts_whose_sign_they_agree_on": 6, "shifts_whose_sign_they_disagree_on": 0, "their_mean_span": "0.12 eV, or 7% of the shifts' mean size"}, "clean_face's_top_atoms'_binding_energies_in_r²SCAN_eV": ["W bonded to 10 W, 0.0 Å deep: 31.16", "W bonded to 14 W, 2.2 Å deep: 31.40"], "structure": {"about": "In Å, with z along the outward normal. The atoms with lines are numbered, and the rest of the species and the slab's nearest atoms follow.", "cell_ang": [[10.951, 0.0, 0.0], [-3.65, 10.325, 0.0], [0.0, 0.0, 21.0]], "atoms": ["Al1 0.00 0.00 0.00", "Cl2 -2.62 -2.27 -0.12", "Cl3 -0.26 -0.08 2.08", "W4 -1.08 -1.36 -1.99", "W5 0.79 1.32 -2.06", "W6 -2.87 -3.92 -2.02", "Cl -3.28 2.19 -0.12", "W -3.88 -1.29 -2.03", "W -1.89 1.23 -1.97", "W -2.88 3.85 -2.00", "W -4.72 1.24 -2.00", "W 1.68 2.56 -4.23", "W -2.02 -6.43 -2.04", "W -1.98 -2.61 -4.21", "W -0.15 3.85 -2.04", "W -0.15 -0.03 -4.21", "W -3.80 -5.20 -4.22", "W 1.64 -1.32 -1.98", "W 3.52 1.26 -2.04", "W -5.65 -3.90 -2.05", "W -0.09 -3.96 -2.04", "W -1.07 2.56 -4.20", "W 2.58 3.84 -2.06", "W 2.59 -0.03 -4.21", "W -1.06 -5.20 -4.20", "W 0.76 -2.61 -4.20", "W -4.71 -2.61 -4.20", "W -2.89 -0.03 -4.19"]}, "run_times": ["the ground state of a slab in VASP, in PBEsol and then RPBE and then r²SCAN (68 atoms): 3,931 s on 16 vCPUs (AMD EPYC).", "a core hole of a slab in VASP, in PBEsol and then RPBE and then r²SCAN, 6 runs (68 atoms): 4,560 to 9,223 s each on 16 vCPUs (AMD EPYC, Intel Xeon)."]}